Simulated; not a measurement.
{"formula": "RbLiN2H4S2O6", "space_group": "P-1", "property": "Bader charges", "method": {"name": "r²SCAN, with Bader's analysis of the density", "program": "our DFT code", "known_error": "In our tests on over 100 crystals, our DFT code's and VASP's mean charges of an element differed by 0.01 e in the median, and by about 0.3 e at most, in perchlorates, where our DFT code's match a calculation with all the electrons."}, "notes": ["A Bader charge is not an oxidation state: in a salt it's usually smaller, and in an alloy it also counts how the atoms share the space.", "Our own script averages the atoms' charges, and gives any maximum of the density on a bond between two like atoms of a non-metal or metalloid to those atoms.", "The remaining notes are on the crystal's structure and ground state.", "The gap in r²SCAN is typically 20 to 30% too narrow, by our tests."], "structure": {"cell": {"a": 7.811, "b": 9.785, "c": 10.816, "alpha": 108.94, "beta": 92.8, "gamma": 98.53}, "sites": [["Rb", "2i", 0.2204, 0.4049, 0.3417], ["Rb", "2i", 0.236, 0.396, 0.8562], ["Li", "2i", 0.1072, 0.7738, 0.9492], ["Li", "2i", 0.1196, 0.7896, 0.4579], ["N", "2i", 0.1607, 0.0686, 0.8427], ["N", "2i", 0.3829, 0.8397, 0.2226], ["N", "2i", 0.3936, 0.8287, 0.733], ["N", "2i", 0.4415, 0.2148, 0.5394], ["H", "2i", 0.0308, 0.0272, 0.827], ["H", "2i", 0.2274, -0.005, 0.7833], ["H", "2i", 0.3095, 0.921, 0.2505], ["H", "2i", 0.4519, 0.851, 0.1473], ["H", "2i", 0.4375, 0.324, 0.5752], ["H", "2i", 0.4683, 0.8439, 0.662], ["H", "2i", 0.4676, 0.8391, 0.8174], ["H", "2i", 0.5026, 0.817, 0.389], ["S", "2i", 0.2347, 0.1067, 0.998], ["S", "2i", 0.2405, 0.1214, 0.4921], ["S", "2i", 0.2581, 0.6768, 0.1735], ["S", "2i", 0.2705, 0.6651, 0.6754], ["O", "2i", 0.1242, 0.2123, 0.5697], ["O", "2i", 0.1371, 0.2182, 0.0717], ["O", "2i", 0.1359, 0.6605, 0.0599], ["O", "2i", 0.1636, 0.6722, 0.286], ["O", "2i", 0.1599, 0.6682, 0.5635], ["O", "2i", 0.17, 0.6543, 0.7837], ["O", "2i", 0.2089, 0.1009, 0.3522], ["O", "2i", 0.2041, 0.9754, 0.0365], ["O", "2i", 0.245, 0.9853, 0.5186], ["O", "2i", 0.3768, 0.5721, 0.1414], ["O", "2i", 0.3772, 0.5503, 0.6359], ["O", "2i", 0.4195, 0.164, 0.0058]], "relaxed_in": "r²SCAN", "starting_structure": "a measured one from the Crystallography Open Database"}, "values": {"mean_charges_e": {"Rb": 0.91, "Li": 0.91, "N": -1.39, "H": 0.46, "S": 3.9, "O": -1.45}, "mean_basin_volumes_Å3": {"Rb": 26.7, "Li": 3.1, "N": 16.1, "H": 3.1, "S": 3.9, "O": 18.1}}, "ground_state": {"method": "r²SCAN", "program": "our DFT code", "energy_above_hull_meV_per_atom": 74, "magnetic_order": "none"}, "run_times": {"this_property": ["Our DFT code, r²SCAN single point with Bader charges (64 atoms, 60 k-points): 45 s on 16 vCPUs (AMD EPYC)."]}}